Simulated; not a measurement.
{"series": "β-Hydride elimination from tBu in MMe3(tBu), in the gas", "what_changes": "the central atom, M", "about": "These values are gathered from the members' own records, and the series may have further members that aren't given here. A pair of members is compared in the methods that have both. The methods disagree on it if two put it in opposite orders, each by more than any stated margin, and it's otherwise too close to tell if one is within that margin. Signs are counted likewise. A percentage is null where the mean size is within the margin. Agreement between methods doesn't show that they're right.", "quantities": [{"quantity": "the reaction's enthalpy at 298 K, in kJ/mol", "methods_and_checks": ["Single points, in Gaussian bases, on PBE0-D3(BJ) structures, with shared vibrational and spin–orbit terms. CCSD(T) is in a triple-zeta basis, with MP2's correction to quadruple zeta. A member may never have been made. The check that follows covers only the members that are marked as within it. On 16 measured enthalpies of reductive elimination (of H2, CH4, SiH4 or a halogen, mostly from groups 13 and 14), ωB97M-V is off by a mean of 11 kJ/mol (3.7%), and passes the marks that were set beforehand."], "members": [{"member": "SiMe3(tBu)", "ωB97M-V": 105.6, "PBE0-D3(BJ)": 111.3, "r²SCAN-D4": 101.7, "ωB97M(2)": 105.2, "CCSD(T)": 102.8}, {"member": "GeMe3(tBu)", "ωB97M-V": 96.7, "PBE0-D3(BJ)": 102.2, "r²SCAN-D4": 93.4, "ωB97M(2)": 98.9, "CCSD(T)": 98.6}, {"member": "SnMe3(tBu)", "ωB97M-V": 84.8, "PBE0-D3(BJ)": 91.8, "r²SCAN-D4": 83.1, "ωB97M(2)": 88.1, "CCSD(T)": 88.4}], "agreement": {"margin": 4.0, "all methods": {"on_each_member's_sign": {"agree": 3, "disagree": 0}, "on_each_pair's_order": {"agree": 3, "disagree": 0}}, "PBE0-D3(BJ) against ωB97M-V": {"on_each_member's_sign": {"agree": 3, "disagree": 0}, "on_each_pair's_order": {"agree": 3, "disagree": 0}, "mean_difference": 6.07, "mean_absolute_difference_as_percent_of_the_mean_size": 6.3, "mean_absolute_difference_in_changes_between_members_as_percent_of_their_mean_size": 7.2}, "r²SCAN-D4 against ωB97M-V": {"on_each_member's_sign": {"agree": 3, "disagree": 0}, "on_each_pair's_order": {"agree": 3, "disagree": 0}, "mean_difference": -2.97, "mean_absolute_difference_as_percent_of_the_mean_size": 3.1, "mean_absolute_difference_in_changes_between_members_as_percent_of_their_mean_size": 10.6}, "ωB97M(2) against ωB97M-V": {"on_each_member's_sign": {"agree": 3, "disagree": 0}, "on_each_pair's_order": {"agree": 3, "disagree": 0}, "mean_difference": 1.7, "mean_absolute_difference_as_percent_of_the_mean_size": 2.1, "mean_absolute_difference_in_changes_between_members_as_percent_of_their_mean_size": 17.8}, "CCSD(T) against ωB97M-V": {"on_each_member's_sign": {"agree": 3, "disagree": 0}, "on_each_pair's_order": {"agree": 3, "disagree": 0}, "mean_difference": 0.9, "mean_absolute_difference_as_percent_of_the_mean_size": 2.9, "mean_absolute_difference_in_changes_between_members_as_percent_of_their_mean_size": 30.8}}}, {"quantity": "the saddle point's enthalpy over the separate reactants at 298 K, in kJ/mol", "methods_and_checks": ["Single points, in Gaussian bases, on PBE0-D3(BJ) structures, with shared vibrational and spin–orbit terms. CCSD(T) is in a triple-zeta basis, with MP2's correction to quadruple zeta. A member may never have been made. The check that follows covers only the members that are marked as within it. A check on 9 measured activation energies (of β-hydride elimination from alkyls of B, Al and Ga, and of the decay of SiH4, Si2H6 and GeH4) missed its marks, as only 5 gave a saddle in PBE0. With ωB97M-V added for such saddles, 9 of the same cases give one, and ωB97M-V is off by a mean of 10 kJ/mol (6.3%), and most on Si2H6, whose saddle lies under its products. Its changes between like molecules are 83% off, and too few are clear for a verdict."], "members": [{"member": "SiMe3(tBu)", "ωB97M-V": 378.3, "PBE0-D3(BJ)": 365.4, "r²SCAN-D4": 356.7, "ωB97M(2)": 384.1, "CCSD(T)": 380.7}, {"member": "GeMe3(tBu)", "ωB97M-V": 400.3, "PBE0-D3(BJ)": 385.3, "r²SCAN-D4": 375.5, "ωB97M(2)": 406.7, "CCSD(T)": 403.7}, {"member": "SnMe3(tBu)", "ωB97M-V": 333.1, "PBE0-D3(BJ)": 321.3, "r²SCAN-D4": 307.2, "ωB97M(2)": 338.6, "CCSD(T)": 334.9}], "agreement": {"margin": 4.0, "all methods": {"on_each_member's_sign": {"agree": 3, "disagree": 0}, "on_each_pair's_order": {"agree": 3, "disagree": 0}}, "PBE0-D3(BJ) against ωB97M-V": {"on_each_member's_sign": {"agree": 3, "disagree": 0}, "on_each_pair's_order": {"agree": 3, "disagree": 0}, "mean_difference": -13.2, "mean_absolute_difference_as_percent_of_the_mean_size": 3.6, "mean_absolute_difference_in_changes_between_members_as_percent_of_their_mean_size": 4.8}, "r²SCAN-D4 against ωB97M-V": {"on_each_member's_sign": {"agree": 3, "disagree": 0}, "on_each_pair's_order": {"agree": 3, "disagree": 0}, "mean_difference": -24.1, "mean_absolute_difference_as_percent_of_the_mean_size": 6.5, "mean_absolute_difference_in_changes_between_members_as_percent_of_their_mean_size": 6.4}, "ωB97M(2) against ωB97M-V": {"on_each_member's_sign": {"agree": 3, "disagree": 0}, "on_each_pair's_order": {"agree": 3, "disagree": 0}, "mean_difference": 5.9, "mean_absolute_difference_as_percent_of_the_mean_size": 1.6, "mean_absolute_difference_in_changes_between_members_as_percent_of_their_mean_size": 1.3}, "CCSD(T) against ωB97M-V": {"on_each_member's_sign": {"agree": 3, "disagree": 0}, "on_each_pair's_order": {"agree": 3, "disagree": 0}, "mean_difference": 2.53, "mean_absolute_difference_as_percent_of_the_mean_size": 0.7, "mean_absolute_difference_in_changes_between_members_as_percent_of_their_mean_size": 2.4}}}]}